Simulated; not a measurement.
{"formula": "V3O2F6", "space_group": "P-1", "property": "magnetic ground state among collinear orders", "method": {"name": "r²SCAN+U (U = 1 eV on V)", "program": "dft", "known_error": "On oxides and halides with a U in our tests, it told rightly whether a magnet has a net moment or is an antiferromagnet in 158 of 184, missed measured ordered moments by 0.3 μB on average, and gave an order to 10 of 11 that really have none. Its competing phases and elements may have used any of our builds. Put on one zero, their energies agreed within 0.13 meV per atom in nine of ten, but about one magnetic run in fifty ended in another state."}, "notes": ["The moments are spins alone, and a site's is that within a sphere whose radius is about 0.4 of its atom's shortest bond.", "A label such as V1 counts that element's sites, in the structure's order.", "In our tests on five chlorides and bromides, the gap in r²SCAN with a U was up to 1.5 eV too narrow. We have tested no fluoride, whose gap may be several eV too narrow."], "caution": "Some of these results are doubtful; see the notes after them.", "values": {"magnetic_order": "antiferromagnetic", "kind_of_order_is_decided_in_this_method": true, "net_moment_μB_per_formula_unit": 0.0, "site_moments_μB": {"V1": [1.49, -1.49], "V2": [1.48, -1.48], "V3": [0.92, -0.92], "O1": [0.08, -0.08], "O2": [0.19, -0.19]}, "list_of_orders": [{"order": "the ground state's order (spins opposed in none of the V1–V3 pairs at 3.05 Å, none of the V2–V3 pairs at 3.46 Å, none of the V1–V2 pairs at 3.61 Å, all at 3.66 Å, none of the V2–V3 pairs at 3.71 Å and none of the V1–V2 pairs at 3.80 Å)", "energy_meV_per_magnetic_atom": -2.2}, {"order": "spins opposed in none of the V1–V3 pairs at 3.05 Å, none of the V2–V3 pairs at 3.46 Å, none of the V1–V2 pairs at 3.61 Å, all at 3.66 Å, all of the V2–V3 pairs at 3.71 Å and all of the V1–V2 pairs at 3.80 Å", "energy_meV_per_magnetic_atom": -0.5}, {"order": "parallel spins", "energy_meV_per_magnetic_atom": 0}, {"order": "spins opposed in none of the V1–V3 pairs at 3.05 Å, all of the V2–V3 pairs at 3.46 Å, none of the V1–V2 pairs at 3.61 Å, all at 3.66 Å, all of the V2–V3 pairs at 3.71 Å and all of the V1–V2 pairs at 3.80 Å", "energy_meV_per_magnetic_atom": 35}]}, "structure": {"cell": {"a": 5.065, "b": 7.076, "c": 7.453, "alpha": 101.43, "beta": 91.79, "gamma": 90.63}, "sites": [["V", "2i", 0.2076, 0.3426, 0.18], ["V", "2i", 0.242, 0.3246, 0.687], ["V", "2i", 0.2751, 0.8338, 0.6761], ["O", "2i", 0.1077, 0.5753, 0.6996], ["O", "2i", 0.3529, 0.063, 0.673], ["F", "2i", 0.041, 0.093, 0.1891], ["F", "2i", 0.0881, 0.7857, 0.4402], ["F", "2i", 0.0909, 0.3232, 0.9272], ["F", "2i", 0.4049, 0.3143, 0.4325], ["F", "2i", 0.4231, 0.5706, 0.1912], ["F", "2i", 0.4807, 0.8115, 0.8922]], "relaxed_in": "r²SCAN+U (U = 1 eV on V)", "starting_structure": "a calculated one from the Alexandria database"}, "ground_state": {"method": "r²SCAN+U", "program": "dft", "energy_above_hull_meV_per_atom": 65}, "notes_on_the_results": {"notes": ["By their coarse meshes of k-points, the list's energies can be several meV off.", "Another structure of this formula, one from Alexandria in space group P-1 too but with its atoms arranged differently, lies 40 meV per atom below the crystal.", "Spins are parallel out to 3.62 Å, and opposed in all of the V1–V2 pairs at 3.66 Å and in none of the V2–V3 pairs at 3.71 Å. The pairs that O or F bridges at over 140° are V–O–V at 3.46 Å (149°), all parallel; and V–F–V at 3.71 Å (143°), all parallel.", "This is the lowest state found from 45 collinear starts. The list's distances and energies, per V, are from rougher runs with fewer k-points, on the structure relaxed from parallel spins. With the full k-points, and relaxed only where that promised a gain, this state lies 2.2 meV per V below parallel spins. Relaxing this order promised next to no gain, so its structure is the one to which the parallel start relaxed. The list leaves out further states, from +1.8 up.", "The electrons with a U may settle in several states, and this is the lowest that a search found in this cell."]}}